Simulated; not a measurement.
{"formula": "LaAlO3", "space_group": "R-3c", "property": "the bulk modulus, at the volume where the RPA's energy is least", "method": {"name": "the RPA on the bulk modulus, starting from the crystal as relaxed in r²SCAN", "program": "VASP 6.6.1; our DFT code", "by_quantity": ["bulk modulus: RPA"], "in_general": "Exact exchange plus correlation in the random-phase approximation (RPA), on r²SCAN's orbitals (usually PBEsol's with Na), at five volumes, without vibrations. The ground state's method gives the curve's shape. Against measurements listed by Goldzak et al. (2022) and Levämäki et al. (2014), it missed on average by 2% for seven simple insulators, 4% for ten nonmagnetic transition metals and 7% for five soft metals. r²SCAN missed by 3, 8 and 6%. VASP gives the exchange and correlation energies, or our DFT code for a soft metal, and the other repeats them only in a separate check. Our own scripts choose the cells, combine and extrapolate the runs, and fit the curve.", "caveats": ["The correlation of the outer core of aluminium is left out. In our earlier tests, on PBE's orbitals, that left the volume too large by 0.7% in AlP, 1.1% in AlN and 2.5% in AlAs, and the error allows for it.", "The error is judged from the energies' scatter and their changes with the settings, and from the error of the volume, on which a modulus depends steeply. It leaves out the RPA's own error."]}, "notes": ["VASP calculated the energy by the RPA, with exact exchange, on r²SCAN's orbitals, at 8.93, 9.87, 10.91, 12.05 and 13.32 Å³ per atom. The cell's shape changes as it does under a slight pressure in r²SCAN. At each volume, r²SCAN relaxed the atoms.", "The exact exchange has a correction for the frozen outer core of Al, from separate runs with and without those shells in the valence.", "The correlation of the outer core of aluminium is left out. In our earlier tests, on PBE's orbitals, that left the volume too large by 0.7% in AlP, 1.1% in AlN and 2.5% in AlAs, and the error allows for it.", "The error is judged from the energies' scatter and their changes with the settings, and from the error of the volume, on which a modulus depends steeply. It leaves out the RPA's own error. The calculations went as far as 27 k-points, with reduced cutoffs on the finest mesh."], "values": {"bulk_modulus_by_the_RPA_in_GPa": 199}, "structure": {"cell": {"a": 5.368, "c": 13.11}, "sites": [["La", "6a", 0, 0, 0.25], ["Al", "6b", 0, 0, 0], ["O", "18e", 0.4704, 0, 0.25]], "relaxed_in": "r²SCAN", "starting_structure": "a measured one from the Crystallography Open Database"}, "notes_on_the_results": {"notes": ["Bulk modulus by the RPA: 199 ± 10 GPa, at zero pressure and without vibrations. That is at 10.95 Å³ per atom, where its energy is least.", "From the same cells r²SCAN gives 200 GPa, at its own 10.91 Å³ per atom. The two methods' own moduli differ by no more than the error, so this doesn't settle which is the larger.", "At those volumes the RPA's energy lies 335, 78, 0, 60 and 224 meV per atom above the lowest of them, and r²SCAN's figures are 321, 74, 0, 63 and 235.", "r²SCAN's curve is scaled and tilted to fit the RPA's energies, which scatter about it by 2.4 meV per atom. The symmetry is kept, so nothing here tests whether the crystal is stable."], "on_the_method": {"uncertainty_of_the_calculation": {"bulk modulus": "10 GPa"}}}, "run_times": {"this_calculation": ["Our DFT code, r²SCAN relaxation in a fixed cell, 5 runs (10 atoms, 7×7×7 k-mesh): from 5 s (1 step) to 21 s (3 steps) on 16 vCPUs, summing to 51 s.", "Our DFT code, r²SCAN relaxation in a fixed cell, 2 runs (10 atoms, 7×7×7 k-mesh): 8 s (3 steps) and 14 s (6 steps) on 4 vCPUs (AMD EPYC)."]}}